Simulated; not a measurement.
{"formula": "Rb6OsF12", "space_group": "R-3", "property": "relaxed structure and formation energy", "method": {"name": "r²SCAN", "program": "dft", "known_error": "On oxides and halides in our tests, it missed measured formation enthalpies by 0.07 eV per atom and volumes by 1% on average. Its competing phases and elements may have used any of our builds. Put on one zero, their energies agreed within 0.13 meV per atom in nine of ten, but about one magnetic run in fifty ended in another state."}, "notes": ["The values with spin–orbit coupling rest on a further run, with no atom moved and the spins started along c. All the others leave it out.", "The hull is built from a list of measured and predicted phases of these elements, in the same method. Most of those were relaxed by a learned potential and then loosely by DFT, which in a few left the potential's cell as it was.", "In our tests the cohesive energies of 22 transition metals missed by 0.4 eV per atom on average, and a compound carries its elements' errors in proportion.", "A label such as F1 counts that element's sites, in the structure's order.", "The formation energy is relative to bcc Rb, hcp Os and F₂ molecules.", "Our list of phases has no other structure of this formula, so none was compared.", "The magnetic orders were compared without spin–orbit coupling, which is strong on Os, and can change which is lowest.", "r²SCAN can choose the wrong magnetic order, or give one to a crystal that really has none."], "caution": "Some of these results are doubtful; see the notes after them.", "structure": {"cell": {"a": 12.04, "c": 11.048}, "sites": [["Rb", "18f", 0.027, 0.2351, 0.6434], ["Os", "3a", 0, 0, 0], ["F", "18f", 0.0201, 0.1379, 0.9023], ["F", "18f", 0.0207, 0.2266, 0.3959]], "relaxed_in": "r²SCAN", "before_relaxation": {"source": "a calculated one from the Alexandria database", "space_group": "R-3", "cell": {"a": 12.173, "c": 11.265}, "sites": [["Rb", "18f", 0.0256, 0.2347, 0.6419], ["Os", "3a", 0, 0, 0], ["F", "18f", 0.0191, 0.1378, 0.9027], ["F", "18f", 0.0189, 0.226, 0.3957]]}}, "values": {"formation_energy_eV_per_atom": -2.479, "energy_above_hull_meV_per_atom": 89, "cohesive_energy_eV_per_atom": 3.7, "band_gap_eV": 0.07, "gap_is_direct": true, "least_direct_gap_eV": 0.07, "density_g_per_cm3": 3.34, "volume_Å3_per_atom": 24.33, "magnetic_order": "ferromagnetic", "kind_of_order_is_decided_in_this_method": false, "net_moment_μB_per_formula_unit": 4.0, "formation_energy_with_spin_orbit_eV_per_atom": -2.48, "band_gap_with_spin_orbit_eV": 0.07, "dimensions_of_bonding": 3, "is_polar": false, "nearest_neighbours_Å": {"Os–F": 1.89, "Rb–F": 2.63}, "neighbours": {"Rb": "6 F (4 at 2.63 to 2.74 and 2 at 3.08 to 3.38 Å) [1 more F at 3.74 Å]", "Os": "6 F at 1.89 Å [OsF₆ octahedron]", "F1": "1 Os at 1.89 Å and 2 Rb at 3.08 and 3.38 Å", "F2": "4 Rb at 2.63 to 2.74 Å"}, "lowest_mixture_of_other_formulas": [{"formula": "Rb2OsF8", "space_group": "Imm2", "share_of_atoms": 0.579, "formation_energy_eV_per_atom": -2.349, "structure_is_by_analogy": true}, {"formula": "RbF", "space_group": "Fm-3m", "share_of_atoms": 0.421, "formation_energy_eV_per_atom": -2.87, "structure_is_from": "the Materials Project"}], "energy_above_that_mixture_meV_per_atom": 89}, "notes_on_the_results": {"notes": ["DFT reaches this structure both by itself and after a learned potential has taken the relaxation's first steps. No distortion of lower symmetry was looked for, except any that an order of spins or orbitals brings, so the crystal may be unstable against one.", "The magnetic order is undecided, since the lowest states are too close to rank with confidence. The spins lie 7.9 Å or more apart and hardly couple, so they would be paramagnetic at all but the lowest temperatures.", "The Os ions lie on a symmetry axis and, by a rough count from the net moment, may have their d level partly filled. Uniform strains that split it led to no clearly lower state, but no run started from a Jahn–Teller distortion that alternates from ion to ion. So r²SCAN could have missed a gap that needs such a distortion, or an order of the orbitals or charges.", "The band gap is direct, at the zone-boundary point k = (0.5, 0.5, 0). Both edges of the gap belong to the minority spin. The conduction bands are as low at Γ, to within 0.01 eV. Here k is in the reciprocal axes of the conventional cell.", "Spin–orbit coupling changes the gap by at most a third, and on average narrows the direct gaps by under a third of the least one, so the bands are taken not to be inverted by it.", "Without a U, the gap in r²SCAN of a compound with moments on an open d shell can be several times too narrow."]}, "run_times": {"relaxation_and_ground_state": ["The learned potential PET-MAD, first guess at the structure, which DFT may not use (19 atoms): 16 s on 4 vCPUs (AMD EPYC).", "r²SCAN single point, 4 runs (19 atoms): from 21 s (54 k-points, light settings) to 49 s (3×3×3 k-mesh, spin-polarised) on 4 vCPUs (Intel Xeon), summing to 2.5 min.", "r²SCAN single point, 10 runs (spin-polarised): from 9 s (19 atoms, 54 k-points, light settings) to 1.8 min (38 atoms, 112 k-points) on 16 vCPUs, summing to 4.8 min.", "r²SCAN relaxation, 4 runs (19 atoms, spin-polarised): from 20 s (54 k-points, 4 steps) to 2.4 min (96 k-points, 9 steps) on 16 vCPUs (Intel Xeon), summing to 5.7 min.", "r²SCAN single point with band energies, 4 runs (19 atoms, spin-polarised): from 15 s (81 k-points, bands at 15 k-points) to 1.7 min (224 k-points, bands at 108 k-points) on 16 vCPUs (Intel Xeon), summing to 3.4 min.", "r²SCAN+SOC single point with band energies, 2 runs (19 atoms, 81 k-points): 66 s (bands at 15 k-points) and 77 s (with a search for the band edges over many further k-points) on 16 vCPUs (Intel Xeon).", "Together these used 4.5 vCPU-hours."]}}